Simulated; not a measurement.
{"formula": "ScWMn4", "space_group": "F-43m", "property": "orbital make-up of the electronic states", "method": {"name": "r²SCAN, with Löwdin's projections of the states", "program": "our DFT code", "known_error": "In our tests on 61 crystals, our DFT code and VASP agreed within 0.05 eV on a centre and 1 point on a share nine times in ten, but another choice of orbitals often changes a share by 10 to 60% of itself, and typically moves a centre by 0.1 eV, or by 0.3 for an early metal's d and 0.7 for a metal's p."}, "notes": ["Our DFT code projects the states on free atoms' orbitals, made orthogonal by Löwdin's method, and our own script averages over energy, so counts and shares are approximate.", "A shell's centre is the mean energy of the middle 80% of its filled states, over all its element's atoms, and its marks are the means around their 10% and 90% points. Its count includes its share of the bonds, so a formally empty shell has one too.", "Energies are from the Fermi level, and states are counted down to −12 eV, or −17 for Sc 3d and W 5d. A shell may have gaps between its marks, so its centre is a mean and needn't be a level. Weight in a distant band can pull a mark far out, and the centre too.", "Densities of states are of both spins, and are converged to about 5%, except beside narrow peaks and in dips. Those at the Fermi level are averaged over about 0.1 eV, so beside a steep edge they take in its tail.", "The rest of the states lies in shells that aren't named, such as most elements' outer s, or in no orbital, as between the atoms. Most metals' empty p shells aren't projected on, so their neighbours' counts and shares take in part of that weight.", "The d shell of Sc is wide enough to take in part of the neighbours' states, so its weight in the filled states and at the Fermi level can be too high.", "These states are calculated without spin–orbit coupling, which would split W 5d.", "The remaining notes are on the crystal's structure and ground state.", "r²SCAN can give a metal moments that are too large, or that the real one lacks, and can choose the wrong order.", "r²SCAN's large moments on Mn made several metals' volumes over 5% too large in our tests."], "caution": "The crystal's structure or ground state is in some doubt; see the notes after the results.", "values": {"filled_shells": {"Sc 3d": {"electrons_per_atom": 1.9, "centre_eV": -1.94, "lower_mark_eV": -4.4, "upper_mark_eV": -0.3}, "W 5d": {"electrons_per_atom": 5.3, "centre_eV": -1.72, "lower_mark_eV": -4.0, "upper_mark_eV": -0.3}, "Mn 3d": {"electrons_per_atom": 5.7, "centre_eV": -2.83, "lower_mark_eV": -4.3, "upper_mark_eV": -0.8}}, "states_at_the_fermi_level_per_eV_per_atom": 0.94, "mean_states_per_eV_per_atom_in_ranges_from_the_fermi_level": {"−1.5 to 0 eV": 1.05, "−0.3 to 0 eV": 1.04, "0 to 0.3 eV": 0.78, "0 to 1.5 eV": 1.01}, "shares_at_the_fermi_level_percent": {"Mn 3d": 47, "W 5d": 22, "Sc 3d": 15, "the rest": 17}, "states_at_the_fermi_level_per_eV_per_atom_of_its_element": {"Sc 3d": 0.83, "W 5d": 1.22, "Mn 3d": 0.66}}, "structure": {"cell": {"a": 7.075}, "sites": [["Sc", "4a", 0, 0, 0], ["W", "4c", 0.25, 0.25, 0.25], ["Mn", "16e", 0.6247, 0.6247, 0.6247]], "relaxed_in": "r²SCAN", "starting_structure": "a calculated one from the Alexandria database"}, "ground_state": {"method": "r²SCAN", "program": "our DFT code", "energy_above_hull_meV_per_atom": 162, "magnetic_order": "antiferromagnetic"}, "notes_on_the_results": {"notes": ["Within 1.5 eV of the Fermi level the density of states, per eV and atom and averaged over about 0.1 eV, is highest (1.46) at the lower end of that range. Within 1.5 eV of the Fermi level it is lowest (0.75) at −0.75 eV.", "The remaining notes are on the crystal's structure and ground state.", "In its magnetic order, a distortion strains the crystal by up to 1.6% and shifts atoms by up to 0.04 Å, which is averaged out in the structure that is given."]}, "run_times": {"this_property": ["Our DFT code, r²SCAN single point with density of states (12 atoms, 245 k-points, 1,690-point k-mesh for the density of states, spin-polarised): 80 s on 16 vCPUs (AMD EPYC)."]}}